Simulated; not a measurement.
{"subject": "A step of wet etching: the Si–N bond of Si(OH)₃–NHSi(OH)₃, attacked in water by HF with H₃O⁺, with 3 further water molecules", "context": "The cluster is a free molecule that stands for one site of silicon nitride, with no lattice to hold it. The etchant is met in acidified HF. Clusters and etchants are crossed systematically, so this needn't be a workable etch, and one step's rate isn't a film's etch rate.", "cluster_smiles": "O[Si](O)(O)[NH:2][Si:1](O)(O)O", "etchant_smiles": "[FH:3].[OH3+]", "numbered_atoms": "1 is the centre, 2 leaves it, and 3 or an atom like it attacks. Protons on N, O, S and halogens are free to move, so the names are of the starting forms.", "total_charge": 1, "method": {"search": "A learned potential (OrbMol-v2), with a correction for the solvent that we fitted to DFT, searched at random for the complexes, intermediates and saddles, with protons passing directly or by way of the other molecules. It kept only paths on which the named etchant breaks the named bond, though a water may bind the centre too, and which leave the cluster's other bonds whole. So an attack by another of the molecules, on another bond or on a capping group may be faster. Most of that search ran on a quicker network that we taught to copy the potential, which then refined the lowest. All structures are closed shells, so no path by way of radicals, or of the solid's own electrons and holes, was searched.", "structures_and_vibrations": "B3LYP-D4 in PySCF, in a C-PCM continuum of water with SMD's radii (but at least 2 Å for metals), then converged the lowest candidates, followed each saddle downhill to both its ends by relaxations in short steps, and gave the vibrations, by differences of its forces. Its basis is def2-SVP on H to F, and def2-TZVP on heavier atoms without the main groups' f functions, with diffuse functions on N, chalcogens and halogens. Every structure, vibration and energy here is from DFT or beyond. ", "energies": "Final energies are single points by PySCF, in the def2-TZVPD basis with density fitting, in SMD's continuum of water at 25 °C, with SMD18's radii for Br and I and at least 2 Å for each metal. Elements past Kr have def2's scalar-relativistic core potentials, and there is no other relativity, no spin–orbit coupling and no counterpoise correction. The second continuum is C-PCM, with 1.2 times the van der Waals radii (1.32 Å for H, and at least 2.4 Å for metals) and no surface tensions. The values in a vacuum are on the same structures. There most ions with two or more negative charges don't bind their last electrons, which only the basis holds in. CCSD(T) is a composite estimate of its basis limit in a vacuum, with ωB97M-V's solvation energy added: Hartree–Fock in quadruple zeta, MP2's correlation extrapolated from triple and quadruple zeta (both by PySCF), and Psi4's DLPNO-CCSD(T) less its local MP2 in triple zeta, with its normal cut-offs, but for a tight one on pairs and looser ones on triples. The bases are jun-cc-pV(n+d)Z for H, B to F and Al to Cl, cc-pwCVnZ for the d block, and aug-cc-pwCVnZ less its highest diffuse shell for the heavier p block, with core potentials from Cu on. The d block's outer cores and the heavier p block's d shells are correlated, and other cores are frozen. On 14 small reactions of ours, the local approximation was 0.014 eV (0.6% of their mean size) from canonical CCSD(T) on average, and at most 0.04 eV (3%), and bound every complex a little too weakly.", "charges_and_bond_orders": "Charges, Wiberg's bond orders (both in intrinsic atomic orbitals) and frontier levels are ωB97M-V's in SMD. Atoms are numbered by their lines in that point's own structure, and angles are in degrees.", "free_energies": "A free energy adds to each method's energy the zero-point and thermal terms of a rigid rotor and harmonic oscillator, with Grimme's free-rotor entropy for soft modes, at 1 mol/L. Each state is the lowest arrangement that was found for it, with no symmetry number or entropy of conformers, so values are for one bond. Changes of conformer and of hydrogen bonds, the moves of protons away from an intermediate's centre or within the reactants' and products' complexes, and a metal's uptake of water are all taken to be fast.", "barriers_and_rates": "The barrier is the largest rise in free energy along the path, from the separate reactants, their complex, or any intermediate that is reached before that rise's top. B3LYP-D4, with estimated thermal terms, judges which minima off the path are so reached. But where such a minimum seemed deep enough to raise the barrier, and its way in lay within about 30 kJ/mol of that top, ωB97M-V at 25 °C settles it for all methods. Every method's barrier is along the path that is lowest by ωB97M-V, which needn't be its own lowest. Rates are Eyring's, with no tunnelling or recrossing. The continuum is that of pure water at 25 °C at every temperature, which is a rough stand-in for a hot or concentrated bath, and its own entropy is counted in the energy. Bringing molecules together costs a gas's entropy here, so a barrier from the separate reactants probably grows too fast with temperature, by roughly 15 kJ/mol in 100 K, and these rates give no reliable activation energy."}, "known_errors": "These calculations missed their check against measurements, in every method. On 31 measured rates of molecules in water, ωB97M-V's barriers are 13 kJ/mol (17%) off on average, which is over a hundredfold in rate. It orders 49 of 53 clearly different pairs of molecules' rates rightly, but its differences are about as far off as the measured ones are large. Against 19 etch rates of Si, Ge and their compounds, each taken as one site's barrier, it's 27 kJ/mol (30%) off, and orders only 16 of 21 clear pairs rightly, so it doesn't predict selectivities. Its 22 activation energies are 30 kJ/mol (51%) too low on average. No molecule tested an oxidation, fluoride's attack on Si, or any bond of Si or Ge but Si–O, and nothing tested HfO₂, ZrO₂, a low-k film or any III–V compound but AlN. For Si–N bonds, ωB97M-V's barriers are 38 kJ/mol (40%) too low on average against six etch rates of silicon nitride, and they wrongly make it faster than silica in dilute HF. In our own tests, three new searches in place of the one, with an earlier and less thorough way of following them up, moved 102 barriers by 4 kJ/mol (6%) on average, 13 of them by over 10, and by at most 26. Converging and vibrating the structures again in a triple-zeta basis on every atom moved 21 smaller cases' barriers by 1.2 kJ/mol (1.4%) on average, and by at most 4. The forces leave out the grid's response. Adding it, on a finer grid, moved 34 structures' free energies by 0.3 kJ/mol on average (0.4% of a typical barrier), and by at most 3.", "separate_reactants": {"about": "The zero of every level is the cluster alone at 1 mol/L, and the etchant together with its waters at 1 mol/L, each in the continuum. That leaves out the coming together of HF and H₃O⁺ from a dilute bath, whose free energy is +21 kJ/mol by ωB97M-V at 1 mol/L, from three waters round each.", "cluster": {"centre": "Si6", "centre's_charge": 1.92, "centre's_neighbours": [{"atoms": "Si6–N5", "group": "NH(Si), which leaves", "length_ang": 1.708, "bond_order": 0.77, "charge": -1.23, "hydrogen_bonds_accepted": 0}, {"atoms": "Si6–O7", "group": "OH", "length_ang": 1.647, "bond_order": 0.72, "charge": -0.89, "hydrogen_bonds_accepted": 1, "angle_from_the_leaving_atom": 103}, {"atoms": "Si6–O8", "group": "OH", "length_ang": 1.639, "bond_order": 0.75, "charge": -0.91, "hydrogen_bonds_accepted": 0, "angle_from_the_leaving_atom": 115}, {"atoms": "Si6–O9", "group": "OH", "length_ang": 1.639, "bond_order": 0.75, "charge": -0.91, "hydrogen_bonds_accepted": 0, "angle_from_the_leaving_atom": 114}], "highest_filled_eV": -10.229, "lowest_empty_eV": 0.48, "imaginary_modes_counted_as_real_per_cm": ["21i"]}, "etchant_with_its_waters": {"molecules": "HF + H₃O⁺ + 3 H₂O", "highest_filled_eV": -12.274, "imaginary_modes_counted_as_real_per_cm": ["30i"]}}, "mechanism": "associative: the centre takes a new group, and the bond breaks afterwards", "lowest_path_found": [{"point": "the reactants' complex", "molecules": "Si₂H₈NO₆⁺ + HF + 4 H₂O", "free_energy_at_25_C_kJ_per_mol": {"ωB97M-V": 18.6, "PBE0-D3(BJ)": 16.2, "r²SCAN-D4": 15.6, "LC-ωPBE-D3(BJ)": 22.9, "ωB97M-V in C-PCM": 12.7}, "energy_without_thermal_terms_by_ωB97M-V_kJ_per_mol": -58.4, "centre": "Si6", "centre's_charge": 1.94, "centre's_neighbours": [{"atoms": "Si6–N5", "group": "NH₂(Si), which leaves", "length_ang": 1.834, "bond_order": 0.55, "charge": -1.01, "hydrogen_bonds_accepted": 0}, {"atoms": "Si6–O7", "group": "OH", "length_ang": 1.618, "bond_order": 0.79, "charge": -0.9, "hydrogen_bonds_accepted": 0, "angle_from_the_leaving_atom": 106}, {"atoms": "Si6–O8", "group": "OH", "length_ang": 1.605, "bond_order": 0.83, "charge": -0.92, "hydrogen_bonds_accepted": 0, "angle_from_the_leaving_atom": 109}, {"atoms": "Si6–O9", "group": "OH", "length_ang": 1.616, "bond_order": 0.79, "charge": -0.9, "hydrogen_bonds_accepted": 1, "angle_from_the_leaving_atom": 105}]}, {"point": "saddle 1", "what": "Between the two ends of its descents, Si6–F10 forms, H22 moves from F10 to O11 and H25 moves from O11 to O12.", "unstable_mode_per_cm": "248i", "that_mode_mostly_changes": ["O11–H22", "F10–H22", "Si6–F10"], "free_energy_at_25_C_kJ_per_mol": {"ωB97M-V": 15.9, "PBE0-D3(BJ)": 22.9, "r²SCAN-D4": 15.4, "LC-ωPBE-D3(BJ)": 24.0, "ωB97M-V in C-PCM": 11.3}, "energy_without_thermal_terms_by_ωB97M-V_kJ_per_mol": -57.7, "note": "By ωB97M-V, with the thermal terms, it lies under a neighbouring minimum, and so is no barrier from that side.", "centre": "Si6", "centre's_charge": 1.9, "centre's_neighbours": [{"atoms": "Si6–N5", "group": "NH₂(Si), which leaves", "length_ang": 1.889, "bond_order": 0.49, "charge": -0.97, "hydrogen_bonds_accepted": 0}, {"atoms": "Si6–O7", "group": "OH", "length_ang": 1.623, "bond_order": 0.77, "charge": -0.91, "hydrogen_bonds_accepted": 0, "angle_from_the_leaving_atom": 94}, {"atoms": "Si6–O8", "group": "OH", "length_ang": 1.633, "bond_order": 0.77, "charge": -0.9, "hydrogen_bonds_accepted": 0, "angle_from_the_leaving_atom": 94}, {"atoms": "Si6–O9", "group": "OH", "length_ang": 1.62, "bond_order": 0.79, "charge": -0.93, "hydrogen_bonds_accepted": 0, "angle_from_the_leaving_atom": 98}, {"atoms": "Si6–F10", "group": "F", "length_ang": 2.235, "bond_order": 0.2, "charge": -0.56, "hydrogen_bonds_accepted": 1, "angle_from_the_leaving_atom": 175}], "other_changing_bonds": [{"atoms": "F10–H22", "length_ang": 1.138, "bond_order": 0.41}, {"atoms": "O11–H22", "length_ang": 1.21, "bond_order": 0.41}]}, {"point": "intermediate 1", "what": "an adduct", "molecules": "Si₂H₈NO₆F + H₃O⁺ + 3 H₂O", "free_energy_at_25_C_kJ_per_mol": {"ωB97M-V": -30.0, "PBE0-D3(BJ)": -27.4, "r²SCAN-D4": -30.9, "LC-ωPBE-D3(BJ)": -27.1, "ωB97M-V in C-PCM": -28.3}, "energy_without_thermal_terms_by_ωB97M-V_kJ_per_mol": -119.3, "centre": "Si6", "centre's_charge": 1.92, "centre's_neighbours": [{"atoms": "Si6–N5", "group": "NH₂(Si), which leaves", "length_ang": 1.995, "bond_order": 0.4, "charge": -0.96, "hydrogen_bonds_accepted": 0}, {"atoms": "Si6–O7", "group": "OH", "length_ang": 1.668, "bond_order": 0.7, "charge": -0.89, "hydrogen_bonds_accepted": 1, "angle_from_the_leaving_atom": 86}, {"atoms": "Si6–O8", "group": "OH", "length_ang": 1.668, "bond_order": 0.7, "charge": -0.88, "hydrogen_bonds_accepted": 1, "angle_from_the_leaving_atom": 86}, {"atoms": "Si6–O9", "group": "OH", "length_ang": 1.681, "bond_order": 0.67, "charge": -0.87, "hydrogen_bonds_accepted": 2, "angle_from_the_leaving_atom": 86}, {"atoms": "Si6–F10", "group": "F", "length_ang": 1.688, "bond_order": 0.54, "charge": -0.63, "hydrogen_bonds_accepted": 0, "angle_from_the_leaving_atom": 180}]}, {"point": "saddle 2", "what": "Between the two ends of its descents, Si6–N5 breaks.", "unstable_mode_per_cm": "154i", "that_mode_mostly_changes": ["N5–Si6"], "free_energy_at_25_C_kJ_per_mol": {"ωB97M-V": -6.3, "PBE0-D3(BJ)": -3.3, "r²SCAN-D4": -10.8, "LC-ωPBE-D3(BJ)": 4.2, "ωB97M-V in C-PCM": -11.1}, "energy_without_thermal_terms_by_ωB97M-V_kJ_per_mol": -96.0, "centre": "Si6", "centre's_charge": 1.94, "centre's_neighbours": [{"atoms": "Si6–N5", "group": "NH₂(Si), which leaves", "length_ang": 2.392, "bond_order": 0.22, "charge": -1.01, "hydrogen_bonds_accepted": 0}, {"atoms": "Si6–O7", "group": "OH", "length_ang": 1.643, "bond_order": 0.76, "charge": -0.91, "hydrogen_bonds_accepted": 0, "angle_from_the_leaving_atom": 79}, {"atoms": "Si6–O8", "group": "OH", "length_ang": 1.647, "bond_order": 0.73, "charge": -0.89, "hydrogen_bonds_accepted": 1, "angle_from_the_leaving_atom": 85}, {"atoms": "Si6–O9", "group": "OH", "length_ang": 1.657, "bond_order": 0.7, "charge": -0.87, "hydrogen_bonds_accepted": 1, "angle_from_the_leaving_atom": 86}, {"atoms": "Si6–F10", "group": "F", "length_ang": 1.646, "bond_order": 0.57, "charge": -0.62, "hydrogen_bonds_accepted": 0, "angle_from_the_leaving_atom": 177}]}, {"point": "the products' complex", "molecules": "SiH₆NO₃⁺ + SiH₃O₃F + 4 H₂O", "free_energy_at_25_C_kJ_per_mol": {"ωB97M-V": -75.3, "PBE0-D3(BJ)": -73.8, "r²SCAN-D4": -77.5, "LC-ωPBE-D3(BJ)": -67.2, "ωB97M-V in C-PCM": -87.5}, "energy_without_thermal_terms_by_ωB97M-V_kJ_per_mol": -155.3, "centre": "Si6", "centre's_charge": 2.0, "centre's_neighbours": [{"atoms": "Si6–N5", "group": "NH₃(Si), which leaves", "length_ang": 3.743, "bond_order": 0, "charge": -0.81, "hydrogen_bonds_accepted": 0}, {"atoms": "Si6–O7", "group": "OH", "length_ang": 1.633, "bond_order": 0.74, "charge": -0.9, "hydrogen_bonds_accepted": 1}, {"atoms": "Si6–O8", "group": "OH", "length_ang": 1.621, "bond_order": 0.77, "charge": -0.92, "hydrogen_bonds_accepted": 1}, {"atoms": "Si6–O9", "group": "OH", "length_ang": 1.613, "bond_order": 0.8, "charge": -0.94, "hydrogen_bonds_accepted": 0}, {"atoms": "Si6–F10", "group": "F", "length_ang": 1.607, "bond_order": 0.63, "charge": -0.58, "hydrogen_bonds_accepted": 0}]}], "barrier": {"at_25_C_kJ_per_mol": {"ωB97M-V": 23.6, "PBE0-D3(BJ)": 24.1, "r²SCAN-D4": 20.2, "LC-ωPBE-D3(BJ)": 31.2, "ωB97M-V in C-PCM": 17.2}, "range_over_the_methods_kJ_per_mol": 14.0, "that_range_as_percent_of_ωB97M-V's_barrier": 59, "by_ωB97M-V_it_runs": "from intermediate 1 to saddle 2", "its_parts_by_ωB97M-V_kJ_per_mol": {"energy_in_a_vacuum": 0.2, "the_continuum": 23.1, "zero_point_energy": -3.4, "thermal_enthalpy": -2.4, "minus_T_times_entropy": 6.2}, "the_same_rise_by_the_structures'_B3LYP-D4_kJ_per_mol": 16.3}, "rates": [{"celsius": 25, "barrier_by_ωB97M-V_kJ_per_mol": 23.6, "log10_of_the_rate_per_second_with_1_mol_per_L_of_etchant_with_its_parts_together": {"ωB97M-V": 8.7, "PBE0-D3(BJ)": 8.6, "r²SCAN-D4": 9.3, "LC-ωPBE-D3(BJ)": 7.3, "ωB97M-V in C-PCM": 9.8}}, {"celsius": 80, "barrier_by_ωB97M-V_kJ_per_mol": 29.4, "log10_of_the_rate_per_second_with_1_mol_per_L_of_etchant_with_its_parts_together": {"ωB97M-V": 8.5, "PBE0-D3(BJ)": 7.8, "r²SCAN-D4": 8.9, "LC-ωPBE-D3(BJ)": 7.6, "ωB97M-V in C-PCM": 9.4}}], "net_reaction": {"about": "That bond's reaction with the neutral reagent, between separate molecules in the continuum with no explicit water, each at 1 mol/L but for water, which is pure. Against eight measured equilibria, ωB97M-V's net reactions are 28 kJ/mol (109%) too favourable for the four in which HF replaces a borate's OH, and 6 (47%) off on average for the rest. Against the NBS tables (Wagman et al., J. Phys. Chem. Ref. Data 11, Suppl. 2, 1982), ωB97M-V in SMD hydrates a lone HF 14 kJ/mol (43%) too weakly, and a water 4 kJ/mol (16%) too strongly, which by itself makes the side with HF too high.", "smiles": "F + O[Si](O)(O)N[Si](O)(O)O >> N[Si](O)(O)O + O[Si](O)(O)F", "free_energy_at_25_C_kJ_per_mol": {"ωB97M-V": -75.5, "PBE0-D3(BJ)": -70.1, "r²SCAN-D4": -78.8, "LC-ωPBE-D3(BJ)": -70.8, "CCSD(T)": -75.3, "ωB97M-V in C-PCM": -75.8}, "energy_without_thermal_terms_by_ωB97M-V_kJ_per_mol": -60.1}, "starts_in_the_search": 9680, "series": ["Si(OH)₃ bound to N, in which what changes is the group that leaves", "M(OH)₃–NHM(OH)₃, in which what changes is the element M", "Si(OH)₃–NHSi(OH)₃ with each etchant"], "structures_ang": {"the separate cluster": ["O -0.896 0.297 1.940", "Si 0.588 0.713 1.385", "O 0.859 2.322 1.573", "O 1.784 0.120 2.341", "N 0.717 0.187 -0.244", "Si -0.351 -0.601 -1.319", "O -1.670 -0.917 -0.385", "O -0.733 0.260 -2.660", "O 0.286 -1.947 -2.003", "H -1.456 -0.188 1.298", "H 0.291 2.936 1.086", "H 1.889 -0.842 2.390", "H 1.627 0.395 -0.664", "H -2.486 -1.257 -0.782", "H -1.093 1.152 -2.542", "H 0.642 -2.630 -1.414"], "the reactants' complex": ["O -2.327 0.823 -1.121", "Si -1.427 1.144 0.172", "O -2.222 2.067 1.236", "O 0.048 1.661 -0.260", "N -1.181 -0.374 1.154", "Si -0.188 -1.799 0.566", "O -0.314 -2.923 1.724", "O -0.791 -2.309 -0.831", "O 1.342 -1.281 0.548", "F 2.661 -0.959 -1.736", "O 1.232 0.809 -2.569", "O -1.052 -0.691 -2.932", "O 0.032 0.558 3.476", "O 1.922 1.298 1.567", "H -1.951 0.307 -1.884", "H -2.561 2.943 0.995", "H 0.793 1.670 0.411", "H -2.116 -0.726 1.413", "H -1.155 -3.372 1.899", "H -0.855 -1.762 -1.662", "H 1.856 -1.238 -0.295", "H 2.104 -0.199 -2.120", "H 1.656 1.499 -3.104", "H -0.760 -0.073 2.085", "H 0.834 1.252 -1.777", "H -0.222 -0.192 -3.101", "H -1.395 -0.986 -3.789", "H 0.356 -0.150 4.054", "H 0.833 0.915 3.034", "H 2.058 0.365 1.301", "H 2.793 1.723 1.546"], "saddle 1": ["O 3.362 0.044 0.307", "Si 2.610 0.947 -0.819", "O 1.534 2.012 -0.275", "O 3.706 1.674 -1.768", "N 1.790 -0.205 -1.954", "Si 0.228 -1.038 -1.296", "O 0.765 -1.098 0.234", "O 0.365 -2.344 -2.266", "O -0.832 0.100 -1.752", "F -1.529 -2.184 -0.527", "O -3.034 -1.039 0.863", "O -2.339 1.356 0.117", "O -0.197 1.708 1.731", "O -0.650 -0.900 2.499", "H 2.772 -0.566 0.786", "H 0.928 1.846 0.499", "H 4.173 2.468 -1.466", "H 2.465 -0.928 -2.242", "H 0.183 -1.153 1.033", "H -0.331 -3.014 -2.184", "H -1.427 0.558 -1.108", "H -2.290 -1.655 0.133", "H -3.962 -1.291 0.725", "H 1.550 0.280 -2.830", "H -2.930 -0.068 0.614", "H -2.909 2.114 -0.083", "H -1.637 1.669 0.743", "H -0.126 2.357 2.447", "H -0.282 0.824 2.160", "H -1.593 -1.111 2.378", "H -0.367 -1.365 3.302"], "intermediate 1": ["O 0.142 -0.687 2.519", "Si -0.815 0.492 1.950", "O -2.322 -0.133 1.955", "O -0.806 1.910 2.738", "N -0.248 0.838 0.290", "Si 1.616 1.499 0.026", "O 1.200 2.746 1.051", "O 1.236 1.565 -1.597", "O 2.110 0.033 0.685", "F 3.195 2.050 -0.198", "O 1.292 -2.414 -0.356", "O -0.857 -2.125 -1.714", "O -2.870 -1.976 -0.114", "O -0.545 0.046 -3.043", "H 1.043 -0.691 2.134", "H -3.089 0.460 1.997", "H -0.108 2.518 2.407", "H -0.863 1.535 -0.150", "H 1.906 3.384 1.238", "H 1.947 1.886 -2.172", "H 3.069 -0.054 0.806", "H -0.774 -1.247 -2.245", "H -2.727 -1.387 0.658", "H 0.009 -2.241 -1.168", "H 2.012 -2.753 -0.911", "H -1.644 -2.051 -1.062", "H -0.356 -0.001 -0.291", "H 0.083 0.631 -2.553", "H -3.087 -2.845 0.260", "H 1.613 -1.551 -0.006", "H -1.361 0.561 -3.135"], "saddle 2": ["O -0.924 -1.338 -1.041", "Si 0.599 -1.878 -0.943", "O 1.678 -0.685 -1.296", "O 0.952 -3.120 -1.935", "N 0.788 -2.196 0.760", "Si 0.321 -0.365 2.227", "O 0.814 -1.518 3.289", "O -1.193 -0.417 1.582", "O 1.447 0.479 1.352", "F 0.018 0.846 3.299", "O -1.991 2.011 0.462", "O 0.501 2.689 0.168", "O 0.789 1.836 -2.167", "O -1.799 0.924 -2.088", "H -1.241 -0.536 -1.549", "H 2.535 -0.912 -1.692", "H 0.481 -3.964 -1.863", "H 0.147 -2.905 1.129", "H 0.834 -1.238 4.218", "H -1.303 -0.860 0.714", "H 1.829 0.086 0.544", "H -1.879 1.197 1.005", "H -0.498 2.564 0.318", "H 1.728 -2.500 1.026", "H -2.656 2.558 0.909", "H 0.930 1.964 0.712", "H 0.660 2.391 -0.840", "H 1.216 0.971 -1.982", "H -0.146 1.589 -2.361", "H -2.556 0.944 -2.693", "H -2.081 1.383 -1.263"], "the products' complex": ["O 3.649 0.181 -0.402", "Si 2.104 0.434 -0.802", "O 1.250 0.975 0.455", "O 2.099 1.323 -2.140", "N 1.376 -1.182 -1.250", "Si -2.126 -0.109 -0.481", "O -1.427 0.981 0.513", "O -1.295 -0.112 -1.873", "O -2.215 -1.594 0.143", "F -3.647 0.332 -0.751", "O 0.179 -2.427 1.002", "O 0.774 -0.566 2.865", "O -1.754 0.684 3.143", "O -0.318 2.089 -3.065", "H 3.885 -0.225 0.446", "H 0.259 1.069 0.444", "H 1.245 1.659 -2.522", "H 0.495 -1.046 -1.778", "H -1.617 0.933 1.493", "H -1.048 0.731 -2.337", "H -1.371 -1.998 0.491", "H -2.506 0.122 3.396", "H 0.406 -1.840 1.775", "H 0.322 -3.340 1.293", "H 2.001 -1.749 -1.838", "H -0.093 -0.162 3.081", "H 1.143 0.032 2.187", "H 1.109 -1.759 -0.416", "H -1.834 1.482 3.690", "H -0.417 2.139 -4.030", "H -0.628 2.946 -2.728"]}, "run_times": ["search by a learned potential (OrbMol-v2) plus a model of solvation (31 atoms): 1,000 s on 32 vCPUs (AMD EPYC).", "convergence of saddles, with the descents to their ends, by B3LYP-D4 in C-PCM water, in PySCF, 2 runs (31 atoms): 882 to 959 s each on 16 vCPUs (AMD EPYC).", "relaxation of the lowest candidates by B3LYP-D4 in C-PCM water, in PySCF, 3 runs (31 atoms): 288 to 556 s each on 16 vCPUs (AMD EPYC).", "vibrations by B3LYP-D4 in C-PCM water, in PySCF, 5 runs (31 atoms): 674 to 1,066 s each on 32 vCPUs (AMD EPYC, Intel Xeon).", "search by a learned potential (OrbMol-v2) plus a model of solvation, 2 runs (15 to 16 atoms): 177 to 392 s each on 16 vCPUs (AMD EPYC).", "relaxation of the lowest candidates by B3LYP-D4 in C-PCM water, in PySCF (16 atoms): 183 s on 8 vCPUs (AMD EPYC).", "vibrations by B3LYP-D4 in C-PCM water, in PySCF (16 atoms): 183 s on 16 vCPUs (AMD EPYC).", "relaxation of the lowest candidates by B3LYP-D4 in C-PCM water, in PySCF, 4 runs (2 to 15 atoms): 12 to 165 s each on 4 vCPUs (AMD EPYC, Intel Xeon).", "vibrations by B3LYP-D4 in C-PCM water, in PySCF, 4 runs (2 to 15 atoms): 7 to 311 s each on 4 vCPUs (AMD EPYC).", "search by a learned potential (OrbMol-v2) plus a model of solvation, 3 runs (2 to 10 atoms): 11 to 237 s each on 4 vCPUs (AMD EPYC).", "def2-TZVPD single points in PySCF, in four functionals in SMD water, and in ωB97M-V also in C-PCM and a vacuum, 5 runs (31 atoms): 755 to 1,063 s each on 8 vCPUs (AMD EPYC, Intel Xeon).", "def2-TZVPD single points in PySCF, in four functionals in SMD water, and in ωB97M-V also in C-PCM and a vacuum, 5 runs (2 to 16 atoms): 11 to 315 s each on 4 vCPUs (AMD EPYC)."]}